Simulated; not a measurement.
{"material": "amorphous As₃₉Ge₆Te₅₅", "family": "selector and phase-change alloys", "design": {"base": "Te", "second": "As", "second_percent": 39, "third": "Ge", "third_percent": 6, "fourth": null, "fourth_percent": 0}, "nominal_atomic_percent": {"As": 39.0, "Ge": 6.0, "Te": 55.0}, "method": "A learned potential (a NEP) cooled 6 melts of about 100 atoms (starting temperature 1200 K) at 0.7 K/ps, under 0.3 GPa, and another, PET-MAD, annealed them. r²SCAN+rVV10 then relaxed each glass's atoms and volume at 0 K. The melts were cooled under a load, which was chosen to bring six trial glasses near their measured densities. So fast a quench leaves more disorder than a real glass has, and the composition may really crystallise or unmix. VASP then calculated the cells in r²SCAN+rVV10 at one k-point, without spin. A cell counts as relaxed if no force is over 0.15 eV/Å. A learned potential proposes how the ions follow a strain or a field, and directions in which it slides are pinned. That can leave one cell's modulus a fifth too high. The moduli are Voigt's averages, an upper bound. Neighbours are counted within 0.4 Å of the sum of their covalent radii but not across four-membered rings, and their means are over the atoms. The mean bond length averages each kind of bond's median. The formation energy is from the elements' crystals and molecules, whose runs had their own cutoff and k-meshes, with no correction. The electrons' responses are plain r²SCAN's. The spectrum is of independent electrons on a finer mesh, with the empty bands raised by HSE06's shift. Tauc's line is fitted where α is 100,000 to 400,000 per cm. The index is at 1550 nm, from that spectrum alone. The index leaves out the defects' absorption, below the Tauc gap or under 0.25 eV in r²SCAN. A nearly gapless cell's index can be a fifth from the others'.", "check_against_measurements": {"summary": "Against measurements on chalcogenide films and glasses, this method's mean error, and its root-mean-square error in a change, were: density 3% low and 4% (32 cases, and 1 with no value); Young's modulus 14% low and 20% (32 cases); index 7% high and 11% (18 cases); dielectric constant κ 4% high and 24% (8 cases, and 2 with no value); Tauc gap 22% low and 29% (27 cases). Over amorphous materials of all sorts, they were 1% high and 2% for 50 bond lengths, and 1% high and 13% for 53 coordination numbers. Between like materials the Tauc gap did no better than predicting no change. There were too few cases to judge dielectric constant κ. No formation energy or thermal conductivity was compared.", "properties": {"density": {"bar": "met", "least_change_taken_as_resolved": "10%"}, "Young's modulus": {"bar": "missed, with an error in a change of 20%, against a bar of 13% and 44% for predicting no change", "least_change_taken_as_resolved": "22%"}, "refractive index": {"bar": "missed, with an error in a change of 11%, against a bar of 3.5% and 22% for predicting no change", "least_change_taken_as_resolved": "13%"}, "mean bond length": {"bar": "missed, with an error in a change of 2.7% among films, against a bar of 2% and 22% for predicting no change", "least_change_taken_as_resolved": "4%"}, "mean coordination number": {"bar": "missed, with an error in a change of 13% (15% among films), against a bar of 10% and 69% for predicting no change", "least_change_taken_as_resolved": "17%"}}, "failed": {"Tauc gap, between like materials": "an error in a change of 29%, against a bar of 9% and 24% for predicting no change"}}, "remarks": ["Tauc's line is fitted to the cells' mean r²SCAN spectrum of independent electrons, raised by that much, where α is 100,000 to 400,000 cm⁻¹."], "density_g_per_cm3": {"mean": 5.336, "standard_error": 0.038, "cells": 6}, "youngs_modulus_gpa": {"mean": 20.636, "standard_error": 1.175, "cells": 6}, "refractive_index": {"mean": 4.322, "standard_error": 0.178, "cells": 4}, "static_dielectric_constant": {"mean": 20.058, "standard_error": 0.972, "cells": 2}, "tauc_gap_ev": {"mean": 0.683, "standard_error": 0.07, "cells": 4}, "mean_coordination": {"mean": 2.573, "standard_error": 0.006, "cells": 6}, "mean_bond_length_angstrom": {"mean": 2.64, "standard_error": 0.003, "cells": 6}, "formation_energy_ev_per_atom": {"mean": 0.104, "standard_error": 0.005, "cells": 6}, "reuss_lower_bound_on_youngs_modulus_gpa": 18.685, "neighbours": {"As": {"As": {"number": 1.393, "median_distance_angstrom": 2.5}, "Ge": {"number": 0.145, "median_distance_angstrom": 2.494}, "Te": {"number": 1.47, "median_distance_angstrom": 2.649}}, "Ge": {"As": {"number": 0.944, "median_distance_angstrom": 2.494}, "Ge": {"number": 0.056, "median_distance_angstrom": 2.546}, "Te": {"number": 2.917, "median_distance_angstrom": 2.635}}, "Te": {"As": {"number": 1.042, "median_distance_angstrom": 2.649}, "Ge": {"number": 0.318, "median_distance_angstrom": 2.635}, "Te": {"number": 0.758, "median_distance_angstrom": 2.84}}}, "spectrum": {"note": "Near and below the gap it includes the defect states that so fast a quench leaves.", "photon_energy_ev": [0.2, 0.7, 1.2, 1.7, 2.2, 2.7, 3.2, 3.7], "epsilon_2": [0.0, 1.948, 6.601, 12.083, 15.246, 15.371, 14.969, 13.582]}, "notes_on_the_results": {"remarks": ["Cell 1 gave no response to a field. Its ε∞ was very uneven or far too large, as a level in the gap can make it, and is left out.", "Cell 3 gave no response to a field. The electrons didn't reach self-consistency.", "HSE06's highest filled and lowest empty levels at Γ, which may be a defect's, lie 0.61, 1.05, 0.93, 0.54 eV apart in the cells. It puts the six levels on each side of the gap 0.33 eV further apart, on average, than r²SCAN does.", "The cells' own indices are 4.619, 3.855, 4.593, 4.195, and those cells' mean density is 5.333 g/cm³.", "These cells' mean spectrum absorbs at the index's wavelength (α is about 20,000 cm⁻¹), so that figure is the real part."]}, "run_times": ["melt and quench on a learned NEP in LAMMPS, and an anneal on PET-MAD-S 1.6, 6 runs (98 to 102 atoms): 695 to 932 s each on 4 vCPUs (AMD EPYC, Intel Xeon).", "r²SCAN+rVV10 relaxation in VASP, 6 runs (98 to 102 atoms): 860 to 1,870 s each on 16 vCPUs (AMD EPYC, Intel Xeon).", "r²SCAN response to a field in VASP, 3 runs (98 to 102 atoms): 2,110 to 3,707 s each on 16 vCPUs (AMD EPYC, Intel Xeon).", "r²SCAN+rVV10 force constants in VASP, 3 runs (98 to 102 atoms): 451 to 1,111 s each on 16 vCPUs (AMD EPYC, Intel Xeon).", "r²SCAN+rVV10 elastic constants in VASP, 6 runs (98 to 102 atoms): 916 to 2,270 s each on 16 vCPUs (AMD EPYC, Intel Xeon).", "HSE06 levels in VASP, 4 runs (98 to 102 atoms): 221 to 264 s each on 16 vCPUs (AMD EPYC, Intel Xeon).", "r²SCAN optical spectrum in VASP, 4 runs (98 to 102 atoms): 525 to 979 s each on 16 vCPUs (AMD EPYC, Intel Xeon).", "r²SCAN response to a field in VASP, with no result: 7,334 s on 16 vCPUs (AMD EPYC)."]}